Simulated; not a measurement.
{"formula": "KY(TeO3)2", "space_group": "Pnma", "property": "relaxed structure and ground state", "method": {"name": "MS2", "program": "VASP 6.6.1", "in_general": "The crystal is relaxed with density functional theory in VASP, a plane-wave PAW code, using MS2, a meta-GGA functional, with spin. DFT starts from a learned potential's guess (PET-MAD or PET-OMat) where that lies near the starting structure, and from the starting structure too where the guess goes far. A few collinear magnetic orders are tried wherever a moment survives, and the relaxation keeps the starting symmetry unless such an order lowers it. All this is at 0 K, for perfectly ordered crystals, without zero-point energy, spin–orbit coupling, a Hubbard U or long-range dispersion forces. VASP gives the energies, forces and stresses, and our own optimiser moves the atoms and the cell, with the stress corrected for the finite cutoff. In our tests, runs on one structure settled in states up to 0.17 eV per atom apart, and volumes were up to 8% too small."}, "values": {"volume_Å3_per_atom": 17.53, "density_g_per_cm3": 4.54, "formation_energy_eV_per_atom": -1.971, "band_gap_eV": 3.24, "least_direct_gap_eV": 3.24, "magnetic_order": "none"}, "structure": {"cell": {"a": 13.563, "b": 6.006, "c": 8.61}, "sites": [["K", "4c", 0.1283, 0.25, 0.0015], ["Y", "4c", 0.409, 0.25, 0.79], ["Te", "4c", 0.1965, 0.25, 0.5091], ["Te", "4c", 0.4212, 0.25, 0.2187], ["O", "4c", 0.3317, 0.25, 0.556], ["O", "4c", 0.4829, 0.25, 0.0243], ["O", "8d", 0.0101, 0.513, 0.8072], ["O", "8d", 0.2006, 0.0095, 0.3718]], "relaxed_in": "MS2", "starting_structure": "a measured one from the Crystallography Open Database", "before_relaxation": {"space_group": "Pnma", "cell": {"a": 13.563, "b": 5.991, "c": 8.56}, "sites": [["K", "4c", 0.1296, 0.25, 0.0043], ["Y", "4c", 0.409, 0.25, 0.7878], ["Te", "4c", 0.197, 0.25, 0.5042], ["Te", "4c", 0.4202, 0.25, 0.2213], ["O", "4c", 0.3311, 0.25, 0.5528], ["O", "4c", 0.4783, 0.25, 0.0248], ["O", "8d", 0.0104, 0.5127, 0.8066], ["O", "8d", 0.2007, 0.0116, 0.3676]]}}, "measured": ["Measured at 298 K: a = 13.563 Å, b = 5.991 Å and c = 8.560 Å (Kim et al., Inorganic Chemistry, 2014; COD 4341954). The relaxed volume is 0.8% larger. In the measured cell, the relaxed fractional coordinates put every atom within 0.07 Å of its measured place."], "notes_on_the_results": {"notes": ["Relaxed KY(TeO₃)₂: space group Pnma, 40 atoms in the primitive cell, 17.53 Å³ per atom, 4.54 g/cm³", "Neighbours: K has 8 O at 2.80 to 3.09 Å [2 more O at 3.64 Å]. Y has 6 O (3 at 2.25 and 3 at 2.27 Å) [YO₆ octahedron, angles 87 to 94°]. Te1 and Te2 have 3 O at 1.86 to 1.88 Å [TeO₃ trigonal pyramid]. O1 and O3 have 1 Te at 1.86 to 1.88 Å, 1 Y at 2.25 to 2.27 Å and 2 K at 2.80 to 3.09 Å. O2 has 1 Te at 1.87 Å and 1 Y at 2.25 Å. O4 has 1 Te at 1.87 Å, 1 Y at 2.27 Å and 1 K at 3.01 Å. The shortest K–Y distance is 3.89 Å.", "Formation energy: −1.971 eV per atom, from bcc K (space group Im-3m), hcp Y (space group P6_3/mmc, ferromagnetic in MS2, unlike the real metal), trigonal Te (space group P3_121) and O₂ molecules.", "Magnetism: no moments survive from a start with parallel spins.", "Band gap (MS2): 3.24 eV, direct, at Γ."]}, "run_times": {"this_calculation": ["The learned potential PET-MAD, first guess at the structure, which DFT may not use (40 atoms): 13 s on 4 vCPUs (AMD EPYC).", "VASP, MS2 single point (40 atoms, 8 k-points, spin-polarised, light settings): 29 min on 4 vCPUs (AMD EPYC).", "VASP, MS2 single point (40 atoms, 36 k-points): 8.3 min on 16 vCPUs (AMD EPYC).", "The learned potential PET-OMat, finite-difference Hessian to precondition DFT's relaxation (40 atoms): 11 s on 4 vCPUs (Intel Xeon).", "VASP, MS2 relaxation (40 atoms, 8 k-points, 5 steps): 17 min on 16 vCPUs (AMD EPYC).", "VASP, MS2 single point with band energies (40 atoms, 18 k-points, bands at 87 k-points): 61 min on 16 vCPUs (AMD EPYC).", "Together these used 25 vCPU-hours."]}}